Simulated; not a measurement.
{"formula": "Cu(IO3)2·2H2O", "space_group": "P2_1/c", "property": "orbital make-up of the electronic states", "method": {"name": "r²SCAN+rVV10, with Löwdin's projections of the states", "program": "our DFT code", "known_error": "In our tests on 61 crystals, our DFT code and VASP agreed within 0.05 eV on a centre and 1 point on a share nine times in ten, but another choice of orbitals often changes a share by 10 to 60% of itself, and typically moves a centre by 0.1 eV, or by 0.3 for an early metal's d and 0.7 for a metal's p."}, "notes": ["Our DFT code projects the states on free atoms' orbitals, made orthogonal by Löwdin's method, and our own script averages over energy, so counts and shares are approximate.", "A shell's centre is the mean energy of the middle 80% of its filled states, over all its element's atoms, and its marks are the means around their 10% and 90% points. Its count includes its share of the bonds, so a formally empty shell has one too.", "What a shell has below the lowest energy that is counted, as in the 2s bands of N, O and F, is left out, so its count can be short.", "Energies are from the valence-band top, and states are counted down to −12 eV. A shell may have gaps between its marks, so its centre is a mean and needn't be a level. Weight in a distant band can pull a mark far out, and the centre too.", "The shares of the highest filled and the lowest empty state are means over any states that are degenerate with them. Those within 0.3 eV can differ, since a flatter band nearby can outweigh that state.", "The rest of the states lies in shells that aren't named, such as most elements' outer s, or in no orbital, as between the atoms. Most metals' empty p shells aren't projected on, so their neighbours' counts and shares take in part of that weight.", "These states are calculated without spin–orbit coupling, which would split I 5p.", "The remaining notes are on the crystal's structure and ground state.", "Without a U, the gap in r²SCAN+rVV10 of a compound with moments on an open d shell can be several times too narrow.", "r²SCAN+rVV10 can choose the wrong magnetic order, or give one to a crystal that really has none."], "caution": "The crystal's structure or ground state is in some doubt; see the notes after the results.", "structure": {"cell": {"a": 6.658, "b": 4.66, "c": 11.198, "beta": 103.77}, "sites": [["Cu", "2a", 0, 0, 0], ["H", "4e", 0.1818, 0.0803, 0.428], ["H", "4e", 0.3432, 0.2344, 0.54], ["I", "4e", 0.2612, 0.6243, 0.2666], ["O", "4e", 0.0704, 0.6945, 0.8348], ["O", "4e", 0.2113, 0.7131, 0.6148], ["O", "4e", 0.2245, 0.2317, 0.9676], ["O", "4e", 0.4781, 0.6511, 0.8408]], "relaxed_in": "r²SCAN+rVV10", "starting_structure": "a measured one from the Crystallography Open Database"}, "values": {"filled_shells": {"Cu 3d": {"electrons_per_atom": 9.2, "centre_eV": -1.91, "lower_mark_eV": -4.5, "upper_mark_eV": -0.4}, "H 1s": {"electrons_per_atom": 0.4, "centre_eV": -7.85, "lower_mark_eV": -8.7, "upper_mark_eV": -4.5}, "I 5p": {"electrons_per_atom": 2.2, "centre_eV": -5.6, "lower_mark_eV": -7.6, "upper_mark_eV": -2.4}, "O 2p": {"electrons_per_atom": 5.0, "centre_eV": -3.44, "lower_mark_eV": -7.4, "upper_mark_eV": -1.1}}, "shares_within_0.3_eV_of_the_valence_band_top_percent": {"Cu 3d": 64, "O 2p": 31, "I 5p": 1, "the rest": 4}, "shares_within_0.3_eV_of_the_conduction_band_bottom_percent": {"Cu 3d": 64, "O 2p": 24, "I 5p": 5, "the rest": 7}, "shares_of_the_highest_filled_state_percent": {"Cu 3d": 63, "O 2p": 32, "I 5p": 1, "the rest": 4}, "shares_of_the_lowest_empty_state_percent": {"Cu 3d": 63, "O 2p": 22, "I 5p": 7, "the rest": 8}}, "ground_state": {"method": "r²SCAN+rVV10", "program": "our DFT code", "energy_above_hull_meV_per_atom": 0, "magnetic_order": "antiferromagnetic", "kind_of_order_is_decided_in_this_method": false}, "notes_on_the_results": {"notes": ["The remaining notes are on the crystal's structure and ground state.", "The magnetic order is undecided, since the lowest states are too close to rank with confidence.", "The gap depends on the order: in r²SCAN+rVV10 and on the same k-points, another state, with a net moment of 1.0 μB per formula unit, has a gap that is 0.09 eV narrower."]}, "run_times": {"this_property": ["Our DFT code, r²SCAN+rVV10 single point with density of states (30 atoms, 72 k-points, 540-point k-mesh for the density of states, spin-polarised): 2.5 min on 16 vCPUs (AMD EPYC)."]}}